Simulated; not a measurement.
{"formula": "Cs2Au2SeS", "space_group": "Amm2", "property": "effective masses", "method": {"name": "r²SCAN+rVV10 without spin–orbit coupling or phonons, as the bare bands' conductivity masses, averaged over each edge's carriers at 300 K", "program": "The DFT code and BoltzTraP2 26.3.1", "known_error": "In our tests against HSE06 with spin–orbit coupling, r²SCAN's mean masses were 8% off for the electrons of 12 semiconductors and 13% off for the holes of nine, which were mostly too light."}, "notes": ["A carrier's mass is the harmonic mean over directions.", "The distance to the next band is the least at one k-point, among the states within 0.1 eV of the edge.", "Spin–orbit coupling on its heavy atoms can change the masses markedly.", "Coordinates of k are in the reciprocal axes of the conventional cell.", "The remaining notes are on the crystal's structure and ground state.", "The gap in r²SCAN+rVV10 is typically 20 to 30% too narrow, by our tests.", "With spin–orbit coupling a gap in r²SCAN+rVV10 is usually too narrow, so it needn't be nearer the real one than the gap without."], "structure": {"cell": {"a": 6.732, "b": 7.015, "c": 8.53}, "sites": [["Cs", "2a", 0, 0, 0], ["Cs", "2b", 0.5, 0, 0.2503], ["Au", "4c", 0.257, 0, 0.6315], ["Se", "2a", 0, 0, 0.4307], ["S", "2b", 0.5, 0, 0.8241]], "relaxed_in": "r²SCAN+rVV10", "starting_structure": "a calculated one from the Open Quantum Materials Database"}, "values": {"electron_mass_mₑ": 0.47, "electron_masses_by_direction_mₑ": {"along a": 0.29, "along c": 0.5, "along b": 1.1}, "electron_density_of_states_mass_mₑ": 0.79, "effective_density_of_conduction_states_at_300_K_per_cm3": 1.7e+19, "conduction_bottom_at": "near k = (0, 0, 0.11)", "distance_to_the_next_conduction_band_eV": 0.16, "hole_mass_mₑ": 1.0, "hole_masses_by_direction_mₑ": {"along a": 0.59, "along b": 1.0, "along c": 3.9}, "hole_density_of_states_mass_mₑ": 1.2, "effective_density_of_valence_states_at_300_K_per_cm3": 3.3e+19, "valence_top_at": "zone-boundary point k = (0, 0, 1)", "distance_to_the_next_valence_band_eV": 1.17}, "ground_state": {"method": "r²SCAN+rVV10", "program": "dft", "energy_above_hull_meV_per_atom": 1, "magnetic_order": "none"}, "run_times": {"this_property": ["r²SCAN+rVV10 single point with band energies, 3 runs (6 atoms, 48 k-points): from 9 s (bands at 1 k-point) to 27 s (bands at 79 k-points) on 4 vCPUs, summing to 52 s.", "r²SCAN+rVV10 single point with band energies, 4 runs (6 atoms, 48 k-points): from 8 s (bands at 248 k-points) to 16 s (bands at 320 k-points) on 16 vCPUs (AMD EPYC), summing to 47 s.", "BoltzTraP2, band interpolation and Boltzmann transport (6 atoms, 4 bands, 580 irreducible k-points): 26 s on 4 vCPUs (Intel Xeon).", "Together these used 18 vCPU-minutes."]}}